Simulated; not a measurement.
{"formula": "Cs4Pu3Si4O17", "space_group": "P1", "property": "Bader charges", "method": {"name": "r²SCAN+U (U = 1 eV on Pu), with Bader's analysis of the density", "program": "our DFT code", "known_error": "In our tests on over 100 crystals, our DFT code's and VASP's mean charges of an element differed by 0.01 e in the median, and by about 0.3 e at most, in perchlorates, where our DFT code's match a calculation with all the electrons."}, "notes": ["Sites are numbered by element in the order of the structure's list, and are given only where an element's atoms differ by 0.05 e or more.", "A Bader charge is not an oxidation state: in a salt it's usually smaller, and in an alloy it also counts how the atoms share the space.", "Our own script averages the atoms' charges, and gives any maximum of the density on a bond between two like atoms of a non-metal or metalloid to those atoms.", "The values leave out spin–orbit coupling.", "The remaining notes are on the crystal's structure and ground state.", "With spin–orbit coupling a gap in r²SCAN+U is usually too narrow, so it needn't be nearer the real one than the gap without.", "r²SCAN+U can choose the wrong magnetic order, or give one to a crystal that really has none.", "With a U, an order of the f orbitals can distort a crystal far more than it really does."], "caution": "The crystal's structure or ground state is in some doubt; see the notes after the results.", "structure": {"cell": {"a": 6.929, "b": 6.931, "c": 11.819, "alpha": 75.04, "beta": 75.11, "gamma": 65.78}, "sites": [["Cs", "1a", 0, 0, 0], ["Cs", "1a", 0.0303, 0.0261, 0.4021], ["Cs", "1a", 0.6693, 0.6653, 0.4359], ["Cs", "1a", 0.7034, 0.6995, 0.839], ["Pu", "1a", 0.3001, 0.299, 0.6064], ["Pu", "1a", 0.3513, 0.3492, 0.9199], ["Pu", "1a", 0.4005, 0.3993, 0.2296], ["Si", "1a", 0.2191, 0.8025, 0.6869], ["Si", "1a", 0.4832, 0.8948, 0.1527], ["Si", "1a", 0.8043, 0.2164, 0.687], ["Si", "1a", 0.8968, 0.4805, 0.1525], ["O", "1a", 0.0253, 0.4285, 0.0213], ["O", "1a", 0.0582, 0.4536, 0.2386], ["O", "1a", 0.2424, 0.641, 0.6023], ["O", "1a", 0.2587, 0.2599, 0.8011], ["O", "1a", 0.2752, 0.6749, 0.8182], ["O", "1a", 0.3389, 0.7486, 0.2148], ["O", "1a", 0.3534, 0.3621, 0.4053], ["O", "1a", 0.3617, 0.9497, 0.6224], ["O", "1a", 0.4304, 0.0236, 0.0213], ["O", "1a", 0.4487, 0.4412, 0.0474], ["O", "1a", 0.4578, 0.056, 0.2385], ["O", "1a", 0.6427, 0.2394, 0.6022], ["O", "1a", 0.6773, 0.2717, 0.8182], ["O", "1a", 0.7373, 0.7348, 0.1335], ["O", "1a", 0.7498, 0.3368, 0.215], ["O", "1a", 0.9511, 0.3595, 0.6225], ["O", "1a", 0.9652, 0.9626, 0.7082]], "relaxed_in": "r²SCAN+U (U = 1 eV on Pu)", "starting_structure": "a guess, made by putting other elements into another crystal's structure, and relaxing or resizing it with learned potentials"}, "values": {"mean_charges_e": {"Cs": 0.89, "Pu": 2.67, "Si": 3.31, "O": -1.46}, "charges_of_unlike_sites_e": {"Pu1": 2.61, "Pu2": 2.71, "Pu3": 2.7, "O1": -1.49, "O2": -1.52, "O3": -1.53, "O4": -1.1, "O5": -1.49, "O6": -1.52, "O7": -1.09, "O8": -1.54, "O9": -1.49, "O10": -1.06, "O11": -1.52, "O12": -1.53, "O13": -1.49, "O14": -1.7, "O15": -1.52, "O16": -1.53, "O17": -1.71}, "mean_basin_volumes_Å3": {"Cs": 35.6, "Pu": 15.5, "Si": 2.8, "O": 17.0}}, "ground_state": {"method": "r²SCAN+U", "program": "our DFT code", "energy_above_hull_meV_per_atom": 16, "magnetic_order": "ferromagnetic", "kind_of_order_is_decided_in_this_method": false}, "notes_on_the_results": {"notes": ["The remaining notes are on the crystal's structure and ground state.", "The crystal's structure is within 0.1 Å of space group Cm.", "The crystal's relaxation began in space group C2/m with 28 atoms in the primitive cell, and didn't keep that symmetry.", "The ground state's moments on plutonium are the spins alone, without the orbital moments that spin–orbit coupling brings. The real moments on plutonium, and their order, may be quite different, or they may vanish."]}, "run_times": {"this_property": ["Our DFT code, r²SCAN+U single point with Bader charges (28 atoms, 90 k-points, spin-polarised): 8.8 min on 16 vCPUs (Intel Xeon)."]}}